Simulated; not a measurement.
{"film": "CoAl", "face": "CoAl(110)", "precursor": "Co(EtCp)2", "co_reactants": ["Al(C2H5)3"], "abbreviations": {"EtCpH": "1-ethylcyclopentadiene, C7H10", "EtCp": "ethylcyclopentadienyl, C7H9"}, "about": "A calculated cycle of thermal atomic layer deposition (ALD), in growth on one face of the film itself, so it says nothing of nucleation on another material. Its values are calculated, and use a measurement only where they say so. The precursor and the process may never have been tried, and volatility wasn't calculated. * marks an adsorbed species, (g) a gas and (s) a solid. Formulas show which atoms are joined, and no multiple bonds.", "caveat": "In rev-vdW-DF2's tests of this slab with Cl, CO and an adatom, a finer k-mesh than the energies' moved an energy of adsorption by up to 0.02 eV (0.8%), a wider cell (where the site was the same) by 0.006 eV (0.3%), and more held layers by 0.04 eV (1.9%), where the percentages are of those energies' mean size. The clean slab has no moment in rev-vdW-DF2, but r²SCAN+rVV10 has a magnetic state that is 41 meV an atom lower, which isn't used.", "series": ["Thermal ALD on CoAl(110) with Al(C2H5)3, in which the metal's precursor changes", "Thermal ALD on CoAl(110) from Co(EtCp)2, in which the co-reactant changes", "Thermal ALD from Co(EtCp)2 and Al(C2H5)3, in which the film or its face changes"], "conditions": "Co(EtCp)2 at 10 Pa for 2 s, then Al(C2H5)3 at 100 Pa for 10 s, each followed by 5 s in vacuum. Single Al(C2H5)3 units are in equilibrium with larger molecules, which are taken to land as such units with no barrier.", "method": {"slab": "The slab was cut from the crystal at rev-vdW-DF2's lattice (a = 2.839 Å), and is 6.2 Å thick, with its lowest 50% of atoms held and Al and Co outermost. It's the face that NiAl and RhAl have lowest in rev-vdW-DF2, and its surface energy is 5% above that of CoAl's own lowest, (210), at the middle of the film's range of chemical potentials.", "dft": "Plane-wave PAW DFT in our DFT code. Each adsorbed fragment and each step was calculated alone on a slab about 11 to 14 Å wide. Learned potentials proposed poses and paths, and rev-vdW-DF2 gave the structures and the adsorbates' harmonic vibrations. r²SCAN+rVV10, optB88-vdW and RPBE are single points on those. optB88-vdW is close kin to rev-vdW-DF2, so their agreement shows little. RPBE has no dispersion, and can leave a molecule unbound on those structures, which acts as a false barrier to its landing, so its kinetics means little for bulky precursors. r²SCAN+rVV10 would make this slab a magnet, so for states with a moment it ran without spin, and rev-vdW-DF2's change with spin was added. ", "network": "The steps were listed by rule: the loss of each ligand, the scissions of small fragments, chosen transfers of H and of ligands, and the ways to volatile products. A step outside that list may be faster. A metal complex or silane that any of our cycles doses is taken only in the pose in which it lands, even where a step makes it on the face. Some have a form that is lower by 0.2 to about 2 eV, so such a step can be far too slow. A larger ligand breaks down only by the one or two routes that a rough search with the learned potential PET-MAD found easiest, and takes H in one order. That choice matters: for one Ru precursor, adding other cycles' carbon fragments cut the growth 7 to 600 times, and the precursor's own deposition thousands of times. The co-reactant by itself runs on all this cycle's steps, which depend on the precursor's ligands, so its own deposit, and whether growth counts as self-limited, can differ greatly between cycles on one face.", "rates": "Harmonic transition-state theory, on the adsorbates' own modes less a saddle's lowest, with those under 50 cm⁻¹ raised to that, and ideal gases with their full entropy. There's no tunnelling, and equivalent paths count once. Diffusion and a molecule's landing in its adsorbed state are assumed to have no barrier. An atom joins or leaves a solid, with no barrier, as a bare adatom. On a flat face a lone one usually lies well above the solid, so the last ligand may leave more easily at a real step or island. A metal atom can also do so with one of the face's O, as at a kink, and in a further run with one halogen. Either can give etching, which may or may not be real. Where DFT's layers of a compound film's own elements, or of Al or Zn, gather into islands, atoms also pass straight between those and the solids, which can speed etching as well as growth, though a step's values are a lone adatom's. Other atoms first have to leave theirs.", "simulation": "Our own mean-field rate equations, with 15 sites a nm² and nothing fitted to measurements, ran from the clean face for up to 100 cycles. Residues can go on building up for thousands, so even a growth that isn't marked as still changing may later fall, or stop. By-products never return, one with a metal, Si or B but no C or H leaves no faster than its vapour pressure in that functional allows (where it isn't also a reactant, and the calculated solids and 100 Pa of O2 can make it up; RPBE's is often many powers of ten above the others', and can give false etching), and the face keeps its structure. In a cycle, residues stay on top and block the face, and a solid that their chemical potentials favour is only noted. The precursor was also run by itself, on the steps that all its cycles on this face share, and once more with its metal's carbides, nitrides, oxides and phosphides free to grow and one atomic layer of the film within reach. Any carbon of its own can also become graphite, with no barrier, in a third such run, and in no other. In those three its own O, and its N except on a nitride, are crowded as its other fragments are. No other solid has a surface of its own, so the model can miss the growth of an oxide that ends a real window. The cycles ended sooner only where they repeated exactly, or were very slow to integrate. Any others are marked as still changing if their deposit varied by over 5% plus 0.005 atoms a nm² in the last 30, unless they swing. A swing's mean can depend on the time steps. The metal and each calculated compound of the film's two elements can grow, with no barrier to nucleation or to mixing, though a bare metal atom reaches a compound only through its pure solid, and one atomic layer of the earlier film can react in each cycle, or in the whole of a reactant's run by itself. Many windows rest on that depth. Bare foreign adatoms that are under 1e-20 a site name no solid, unless the face also holds islands of them, or bare carbon chains.", "crowding": "A fragment's binding weakens as in DFT's layers of it, or of one with the same two or more atoms other than H, and steeply beyond the densest, which a small cell can make too sharp for a large ligand. Any other, and NH3, is raised by the layer's spreading pressure times its van der Waals footprint, and if it's volatile by at most its binding. Any attraction in DFT's layers is left out, unless single atoms gather into islands. A gas with a calculated vapour pressure counts as volatile above 1e-4 Pa, a sharp switch that can itself start or stop the growth. Only this cycle's own layers lend their curves, so another cycle on this face may crowd the same fragment differently. A molecule that may lie on top of the layer takes almost no room, so one that evaporates slowly can pile up past a layer. A metal complex's saddle is raised as its reactants are, and any other by the mean of its two sides. There are no hydrogen bonds between unlike species, so NH3 and H2O are hindered too much. In 5678 of our rev-vdW-DF2 calculations of a fragment or a saddle in a layer of another, made after this rule was chosen, the mean rise was 0.52 eV, and 0.80 eV by this rule, whose mean error was 0.50 eV (77% of the rises' mean size). 40% of those layers were of O, CO, Cl or F, and 75% on pure metals. A full layer can jam, since a step's products need their whole size in it, which can give a false lack of growth. Growth can be very sensitive to those sizes: making one residue 7% smaller cut one cycle's a hundredfold, and giving fragments that differ only in H their own sizes, in place of one, moved some onsets by over 200 K, in several functionals alike. The model also assumes that H crowds only H, that bare metal atoms crowd only each other, that a co-reactant's own O, N, halogen, Si, B, Al or Zn species crowd only each other (but for O beside a halide or oxide precursor), and that all the rest crowd each other. In DFT's layers those groups do crowd each other. The assumption stands in for a real layer's defects and for reactions on top of it, so the groups' amounts can add up to more than a real face holds. One further run has a single group. Where a layer was calculated in two cells, and its lone fragment binds more strongly in the wider one than in the narrower, that gain is left out, as is any smaller repulsion."}, "checks_against_measurements": ["This model missed our pass mark against published processes (70% of each outcome right, and temperatures within 50 K, better than guessing their median and 75% in order). So did an earlier version, whose cases guided its changes. It ran at its own doses, on flat faces, and is fitted to no case, but wasn't built blind to any. Growth counted, self-limited or not, at any temperature that the paper tried, unless one foreign solid stayed favoured. The figures are rev-vdW-DF2's. Its new cases are too few for a pass. Of 6 processes that grew the metal, it grew it in 3, but all of those are just old cases with one more dose. In 6 that grew an oxide or a nitride, it grew no metal, but nothing else either. For 7 precursors, its temperatures of decomposition were a mean 219 K from the published ones (42% of the absolute temperature; +162 K with its sign), or 120 K (23%; +40 K) if their carbon can become graphite, against 85 K for guessing their median. Many of the published ones are only upper bounds, and one is disputed. On the old cases, which are no test of the changes, it grew the metal in 19 of the 24 that did (RPBE in 4, and rev-vdW-DF2 in 2 if every adsorbate crowds every other), and wrongly in 3 of the 11 that didn't. It was off by 78 K (16%; +58 K) in 18 lowest reported temperatures of growth, against 47 K for guessing, and by 267 K (50%; +255 K) in 8 of decomposition, or 126 K (24%; +37 K) with graphite, against 86 K. Temperatures outside 50 to 650 °C count as those ends, and without graphite 9 of the 15 precursors didn't decompose below 650 °C. Most of the processes that grew the metal burn the ligands of Ru, Rh or Ir, and none confirms the model's growth from a chloride, or of a silicide or an aluminide.", "Against the tabulated enthalpies of 26 whole reactions of 12 precursors (halides, carbonyls and RuO₄), for each molecule of precursor, the mean absolute error was 1.57 eV (47% of the mean size) in rev-vdW-DF2, 1.59 (47%) in r²SCAN+rVV10, 1.94 (57%) in optB88-vdW and 1.76 (52%) in RPBE. Every one was too far uphill in every method, so the methods' spread doesn't show this error. VASP repeated three of them in all but RPBE, and was a further 0.05 to 0.36 eV uphill (2% to 13% of the error). In rev-vdW-DF2, 93 differences between them of over 0.3 eV (5.1 on average) were 15% off, and 95% had the right sign. So rev-vdW-DF2 missed our pass mark (0.5 eV and 15%). For 3 that burn two precursors' ligands, the mean absolute error was 5.53 eV (8.9% of the mean size) in rev-vdW-DF2, 4.46 (7.1%) in r²SCAN+rVV10, 5.67 (9.1%) in optB88-vdW and 4.88 (7.8%) in RPBE. So rev-vdW-DF2 missed our pass mark (the same).", "Against 15 barriers of small molecules on Ru, Rh, Ir and NiAl, derived from measurements (three are those of functionals that match molecular beams, one of them RPBE), the mean absolute error was 0.41 eV (46% of the mean size) in rev-vdW-DF2, 0.50 (55%) in r²SCAN+rVV10, 0.35 (39%) in optB88-vdW and 0.16 (18%) in RPBE. On average rev-vdW-DF2 put the 7 from the gas 0.56 eV (77%) too low, the 5 splittings on the surface 0.29 eV (31%) too low and the 3 recombinations 0.28 eV (22%) too high. In rev-vdW-DF2, 29 differences between them of over 0.2 eV (0.87 on average) were 58% off, and 86% had the right sign. So rev-vdW-DF2 missed our pass mark (0.2 eV and 25%, with differences under 50% off and 85% right in sign). RPBE met it. Trends between faces are barely tested. No measured case had a halogen, a precursor or a large ligand, or was on Mo or a silicide.", "Against 9 binding energies of H, O and small molecules on Ru, Rh and Ir, derived from measurements, the mean absolute error was 0.33 eV (29% of the mean size) in rev-vdW-DF2, 0.49 (43%) in r²SCAN+rVV10, 0.33 (29%) in optB88-vdW and 0.29 (25%) in RPBE. In rev-vdW-DF2, all of them were too strong. RPBE's error is mostly that of NH₃ and two alkanes, which it binds too weakly or not at all. In rev-vdW-DF2, 7 differences between them of over 0.2 eV (0.61 on average) were 25% off, and 100% had the right sign. So rev-vdW-DF2 missed our pass mark (0.2 eV and 25%, with differences under 50% off and 85% right in sign). Trends between faces are barely tested. No measured case had a halogen, a precursor or a large ligand, or was on Mo or a compound."], "this_network": {"fragments": 48, "steps": {"with a saddle": 59, "with no saddle on their lowest proposed path": 3, "with an estimated top": 1}, "layers": 10}, "how_steps_are_given": "Each functional's list is the reaction energy and the barrier (electronic, in eV), and log10 of the rate constant per second at 200, 300 and 400 °C. All are for the bare face, and count from reactants that lie apart, so crowding changes them. A rate is the constant times each reactant's coverage, and a landing's is for one site at its dose's pressure. The bonds and the prefactor are rev-vdW-DF2's, and the prefactor goes with the electronic barrier at 300 °C. The lists of fastest steps rank only scissions, chosen transfers and desorption, and not additions or most other reverse steps, which may be faster.", "cycle": {"simulation": "rev-vdW-DF2's at 400 °C", "outcome": "no growth of CoAl", "route": "A closed route for one unit of film, which doesn't run at any useful rate. It's pieced together from the commonest steps in any of that simulation's cycles, with a preference for taking up a co-reactant and for ordinary by-products.", "net": {"reaction": "Co(EtCp)2(g) + Al(C2H5)3(g) → CoAl(s) + 2 cyclo[C(CHCH3)CHCHCHCH](g) + 2 C2H4(g) + C2H6(g) + 3/2 H2(g)", "electronic energy, and free energy at 200, 300 and 400 °C with each gas at 1 bar, in eV": {"rev-vdW-DF2": [1.82, -1.55, -2.15, -2.75], "r²SCAN+rVV10": [2.46, -0.91, -1.52, -2.11], "optB88-vdW": [1.86, -1.51, -2.11, -2.71], "RPBE": [1.1, -2.27, -2.87, -3.47]}, "agreement": "The functionals agree on the sign at 300 °C, where they differ by up to 1.35 eV, or 62% of its mean size.", "by_other_methods": {"about": "Enthalpy at 298 K, partly from measurement. The gases and the solid's free atoms are in each method, in Gaussians, with rev-vdW-DF2's vibrations. The atoms condense by their elements' measured enthalpies of sublimation (CRC Handbook, 2000), and a compound forms from its elements in rev-vdW-DF2. It has no spin–orbit coupling, whose lowering of a heavy atom would put deposition further downhill. No rate or simulation uses it. Against the tabulated enthalpies of 12 reductions of gaseous halides and oxides by H₂, the mean absolute error was 0.46 eV (20% of the mean size) in ωB97M-V, 0.55 (23%) in ωB97M(2) and 0.35 (15%) in CCSD(T). So ωB97M-V missed our pass mark (0.5 eV and 15%). On the 26 reactions by which the slabs' methods were checked, the mean absolute error was 0.72 eV (21% of the mean size) in ωB97M-V, 0.85 (25%) in ωB97M(2) and 0.32 (9.4%) in CCSD(T). On the 3 that burn ligands, the mean absolute error was 1.68 eV (2.7% of the mean size) in ωB97M-V, 1.68 (2.7%) in ωB97M(2) and 0.32 (2.1%) in CCSD(T) (on the 1 that gave a value). No scored case had Rh or Ir. The double hybrid ωB97M(2) can break down on Ni and Co complexes: it gives 4.0 eV for Ni(CO)4 → Ni + 4 CO, over twice CCSD(T)'s 1.9. No scored case had Co.", "enthalpy_at_25_°C_eV": {"ωB97M-V": 1.46, "ωB97M(2)": 3.15}}}, "doses": [{"dose": "Co(EtCp)2", "sum": "Co(EtCp)2(g) + CCHCHCHC* → Co(s) + 2 cyclo[C(CHCH3)CHCHCHCH](g) + CCHCHCC* + 3/2 H2(g)", "steps": [{"step": "Co(EtCp)2(g) → Co(EtCp)2*", "rev-vdW-DF2": [-1.73, 0.0, 3.7, 3.7, 3.6], "r²SCAN+rVV10": [-1.8, 0.0, 3.7, 3.7, 3.6], "optB88-vdW": [-1.65, 0.0, 3.7, 3.7, 3.6], "RPBE": [0.12, 0.12, -4.4, -4.1, -3.8]}, {"step": "Co(EtCp)2* → Co(cyclo[C(CHCH3)CHCHCHCH])(EtCp)* + H*", "rev-vdW-DF2": [-0.79, 0.62, 7.2, 8.3, 9.0], "r²SCAN+rVV10": [-0.93, 0.66, 6.8, 7.9, 8.7], "optB88-vdW": [-0.49, 0.67, 6.7, 7.9, 8.7], "RPBE": [0.36, 0.77, 5.7, 7.0, 7.9], "bonds_at_the_saddle": "C–H 1.44 Å", "log10_prefactor": 13.8}, {"step": "Co(cyclo[C(CHCH3)CHCHCHCH])(EtCp)* → Co(EtCp)* + cyclo[C(CHCH3)CHCHCHCH]*", "note": "Its lowest proposed path had no saddle. Any further barrier is the height of a pose on that path over the lowest one.", "rev-vdW-DF2": [-1.03, 0.18, 10.9, 11.3, 11.7], "r²SCAN+rVV10": [-1.05, 11.2, 11.6, 11.9], "optB88-vdW": [-1.26, 0.08, 12.0, 12.2, 12.4], "RPBE": [-1.84, 0.0, 13.0, 13.1, 13.1], "log10_prefactor": 12.9}, {"step": "Co(EtCp)* → Co(cyclo[C(CHCH3)CHCHCHCH])* + H*", "rev-vdW-DF2": [-0.25, 0.68, 7.2, 8.2, 8.9], "r²SCAN+rVV10": [0.74, 6.5, 7.6, 8.4], "optB88-vdW": [0.0, 0.72, 6.8, 7.8, 8.6], "RPBE": [0.31, 0.89, 5.0, 6.3, 7.3], "bonds_at_the_saddle": "C–H 1.75 Å", "log10_prefactor": 14.1}, {"step": "Co(cyclo[C(CHCH3)CHCHCHCH])* → Co* + cyclo[C(CHCH3)CHCHCHCH]*", "rev-vdW-DF2": [0.5, 0.93, 3.3, 5.0, 6.2], "r²SCAN+rVV10": [-0.1, 2.2, 3.8], "optB88-vdW": [0.44, 0.88, 3.9, 5.5, 6.6], "RPBE": [1.03, 2.3, 4.2, 5.5], "bonds_at_the_saddle": "Co–C 2.36 Å", "log10_prefactor": 13.2}, {"step": "cyclo[C(CHCH3)CHCHCHCH]* → cyclo[C(CHCH3)CHCHCHCH](g)", "times": "2", "rev-vdW-DF2": [2.4, 2.4, -6.6, -2.2, 0.8], "r²SCAN+rVV10": [2.82, 2.82, -11.0, -5.9, -2.3], "optB88-vdW": [2.23, 2.23, -4.7, -0.7, 2.1], "RPBE": [0.79, 0.79, 10.6, 11.9, 12.9], "log10_prefactor": 18.9}, {"step": "CCHCHCHC* → CCHCHCC* + H*", "rev-vdW-DF2": [0.36, 1.83, -4.7, -1.6, 0.6], "r²SCAN+rVV10": [0.25, 1.78, -4.2, -1.1, 1.0], "optB88-vdW": [0.44, 1.93, -5.7, -2.4, -0.1], "RPBE": [0.56, 2.08, -7.3, -3.7, -1.2], "bonds_at_the_saddle": "C–H 1.55 Å", "log10_prefactor": 14.5}, {"step": "2 H* → H2*, with no saddle by assumption", "times": "3/2", "note": "Many starts of H2* fell apart as they relaxed on the learned potential PET-MAD, so the simulation lets it split and rejoin with no saddle, beside any path that has one. DFT didn't test that.", "reaction_energy_eV": {"rev-vdW-DF2": 1.43, "r²SCAN+rVV10": 1.67, "optB88-vdW": 1.3, "RPBE": 1.2}}, {"step": "H2* → H2(g)", "times": "3/2", "rev-vdW-DF2": [0.04, 0.04, 11.6, 11.5, 11.4], "r²SCAN+rVV10": [0.04, 0.04, 11.7, 11.6, 11.5], "optB88-vdW": [0.05, 0.05, 11.5, 11.4, 11.3], "RPBE": [0.0, 0.0, 12.1, 11.9, 11.8], "log10_prefactor": 11.9}, {"step": "Co* → Co(s)", "note": "r²SCAN+rVV10's energy is left out, since the adatom's borrowed change with spin wouldn't cancel against the solid's own. That functional's simulation still uses it.", "reaction_energy_eV": {"rev-vdW-DF2": -0.96, "optB88-vdW": -0.91, "RPBE": -0.7}}]}, {"dose": "Al(C2H5)3", "sum": "Co(s) + Al(C2H5)3(g) + CCHCHCC* → CoAl(s) + CCHCHCHC* + 2 C2H4(g) + C2H6(g)", "steps": [{"step": "Al(C2H5)3(g) → Al(C2H5)3*", "rev-vdW-DF2": [-1.7, 0.0, 4.9, 4.8, 4.8], "r²SCAN+rVV10": [-1.89, 0.0, 4.9, 4.8, 4.8], "optB88-vdW": [-1.68, 0.0, 4.9, 4.8, 4.8], "RPBE": [-0.24, 0.0, 1.4, 1.2, 1.0]}, {"step": "Al(C2H5)3* → Al(C2H5)2* + C2H5*", "note": "Its lowest proposed path had no saddle. Any further barrier is the height of a pose on that path over the lowest one.", "rev-vdW-DF2": [-0.58, 0.0, 13.0, 12.8, 12.7], "r²SCAN+rVV10": [-0.84, 0.0, 13.0, 13.1, 13.1], "optB88-vdW": [-0.42, 0.05, 12.5, 12.4, 12.4], "RPBE": [-0.45, 0.28, 10.0, 10.4, 10.7], "log10_prefactor": 12.8}, {"step": "Al(C2H5)2* → Al(C2H5)* + C2H5*", "rev-vdW-DF2": [-0.44, 0.01, 12.4, 12.4, 12.4], "r²SCAN+rVV10": [-0.52, 0.02, 12.3, 12.3, 12.3], "optB88-vdW": [-0.36, 0.02, 12.3, 12.3, 12.4], "RPBE": [-0.45, 0.03, 12.2, 12.2, 12.3], "bonds_at_the_saddle": "Al–C 2.40 Å", "log10_prefactor": 12.5}, {"step": "C2H5* → C2H4* + H*", "times": "2", "rev-vdW-DF2": [-0.72, 0.17, 11.3, 11.5, 11.6], "r²SCAN+rVV10": [-0.82, 0.14, 11.6, 11.7, 11.8], "optB88-vdW": [-0.62, 0.28, 10.2, 10.5, 10.8], "RPBE": [-0.54, 0.32, 9.7, 10.1, 10.4], "bonds_at_the_saddle": "C–H 1.44 Å", "log10_prefactor": 13.0}, {"step": "CCHCHCC* + H* → CCHCHCHC*", "rev-vdW-DF2": [-0.36, 1.47, -3.0, -0.3, 1.6], "r²SCAN+rVV10": [-0.25, 1.53, -3.7, -0.9, 1.1], "optB88-vdW": [-0.44, 1.49, -3.2, -0.5, 1.4], "RPBE": [-0.56, 1.52, -3.5, -0.7, 1.2], "bonds_at_the_saddle": "C–H 1.55 Å", "log10_prefactor": 12.6}, {"step": "Al(C2H5)* + H* → Al* + C2H6*", "rev-vdW-DF2": [0.86, 1.88, -7.2, -3.7, -1.3], "r²SCAN+rVV10": [1.03, 1.95, -8.0, -4.4, -1.8], "optB88-vdW": [0.8, 1.92, -7.6, -4.0, -1.5], "RPBE": [0.89, 2.03, -8.8, -5.0, -2.3], "bonds_at_the_saddle": "Al–C 2.18 Å, C–H 1.46 Å", "log10_prefactor": 12.8}, {"step": "C2H4* → C2H4(g)", "times": "2", "rev-vdW-DF2": [1.4, 1.4, 2.4, 5.0, 6.7], "r²SCAN+rVV10": [1.69, 1.69, -0.7, 2.4, 4.5], "optB88-vdW": [4.0, 6.3, 7.8], "RPBE": [0.61, 0.61, 10.8, 11.9, 12.6], "log10_prefactor": 17.2}, {"step": "C2H6* → C2H6(g)", "rev-vdW-DF2": [0.22, 0.22, 11.9, 12.1, 12.2], "r²SCAN+rVV10": [0.25, 0.25, 11.6, 11.9, 12.0], "optB88-vdW": [0.27, 0.27, 11.3, 11.7, 11.9], "RPBE": [-0.13, 0.0, 13.0, 13.1, 13.1], "log10_prefactor": 14.1}, {"step": "Co(s) + Al* → CoAl(s)", "reaction_energy_eV": {"rev-vdW-DF2": -0.65, "r²SCAN+rVV10": -0.53, "optB88-vdW": -0.62, "RPBE": -0.77}}]}]}, "competing_reactions": {"fastest_steps_of_each_reactant_and_ligand": {"Co(EtCp)2*": [{"step": "Co(EtCp)2* → Co(cyclo[C(CHCH3)CHCHCHCH])(EtCp)* + H*", "values": "as above"}, {"step": "Co(EtCp)2* → Co(EtCp)2(g)", "rev-vdW-DF2": [1.73, 1.73, 1.4, 4.5, 6.7], "r²SCAN+rVV10": [1.8, 1.8, 0.6, 3.9, 6.2], "optB88-vdW": [1.65, 1.65, 2.2, 5.2, 7.3], "RPBE": [-0.12, 0.0, 13.0, 13.1, 13.1], "log10_prefactor": 19.8}, {"step": "Co(EtCp)2* → Co(EtCp)* + (EtCp)*", "note": "Its top is the highest of several saddles.", "rev-vdW-DF2": [-1.36, 1.4, 3.4, 4.8], "r²SCAN+rVV10": [-1.32, 1.32, -0.3, 2.0, 3.7], "optB88-vdW": [-1.38, 1.13, 1.8, 3.7, 5.1], "RPBE": [-1.24, 1.05, 2.5, 4.4, 5.7], "bonds_at_the_saddle": "Co–C 2.04 Å", "log10_prefactor": 13.6}], "Al(C2H5)3*": [{"step": "Al(C2H5)3* → Al(C2H5)2* + C2H5*", "values": "as above"}, {"step": "Al(C2H5)3* → Al(C2H5)3(g)", "rev-vdW-DF2": [1.7, 1.7, 1.0, 4.0, 6.1], "r²SCAN+rVV10": [1.89, 1.89, -1.1, 2.3, 4.6], "optB88-vdW": [1.68, 1.68, 1.2, 4.2, 6.2], "RPBE": [0.24, 0.24, 13.0, 13.1, 13.1], "log10_prefactor": 18.9}], "(EtCp)*": [{"step": "(EtCp)* → cyclo[C(CHCH3)CHCHCHCH]* + H*", "rev-vdW-DF2": [0.25, 11.1, 11.3, 11.5], "r²SCAN+rVV10": [-0.66, 12.2, 12.2, 12.2], "optB88-vdW": [-0.36, 0.34, 10.2, 10.6, 10.8], "RPBE": [-0.24, 0.49, 8.6, 9.2, 9.7], "bonds_at_the_saddle": "C–H 1.46 Å", "log10_prefactor": 13.5}], "C2H5*": [{"step": "C2H5* → C2H4* + H*", "values": "as above"}, {"step": "C2H5* → CH3CH* + H*", "rev-vdW-DF2": [-0.45, 0.26, 11.0, 11.4, 11.6], "r²SCAN+rVV10": [-0.55, 0.31, 10.5, 11.0, 11.3], "optB88-vdW": [-0.34, 0.3, 10.6, 11.0, 11.3], "RPBE": [-0.37, 0.3, 10.7, 11.1, 11.4], "bonds_at_the_saddle": "C–H 1.65 Å", "log10_prefactor": 13.7}, {"step": "C2H5* → CH2* + CH3*", "rev-vdW-DF2": [0.01, 1.11, 1.3, 3.4, 4.8], "r²SCAN+rVV10": [-0.18, 1.2, 0.4, 2.6, 4.1], "optB88-vdW": [0.13, 1.13, 1.1, 3.2, 4.6], "RPBE": [0.19, 1.2, 0.4, 2.6, 4.1], "bonds_at_the_saddle": "C–C 2.01 Å", "log10_prefactor": 13.1}]}, "the_precursor_alone": {"about": "One dose and purge of the precursor on the clean face at 400 °C, in rev-vdW-DF2's simulation.", "gases_given_off_less_taken_up_per_nm2": {"H2(g)": 9.9, "Co(EtCp)2(g)": -1.6}, "left_on_each_nm2": {"CCHCHCC*": 2.3, "CCHCHCHC*": 0.94, "Co*": 0.28}, "one_of_its_routes": "Co(EtCp)2(g) → Co(s) + 2 CCHCHCHC* + CCHCC* + 11/2 H2(g)", "steps": [{"step": "Co(EtCp)2(g) → Co(EtCp)2*", "values": "as above"}, {"step": "Co(EtCp)2* → Co(cyclo[C(CHCH3)CHCHCHCH])(EtCp)* + H*", "values": "as above"}, {"step": "Co(cyclo[C(CHCH3)CHCHCHCH])(EtCp)* → Co(EtCp)* + cyclo[C(CHCH3)CHCHCHCH]*", "values": "as above"}, {"step": "Co(EtCp)* → Co(cyclo[C(CHCH3)CHCHCHCH])* + H*", "values": "as above"}, {"step": "Co(cyclo[C(CHCH3)CHCHCHCH])* → Co* + cyclo[C(CHCH3)CHCHCHCH]*", "values": "as above"}, {"step": "cyclo[C(CHCH3)CHCHCHCH]* → cyclo[C(CHCH2)CHCHCHCH]* + H*", "times": "2", "rev-vdW-DF2": [-0.58, 0.26, 10.9, 11.1, 11.3], "r²SCAN+rVV10": [-0.69, 0.18, 11.7, 11.8, 11.9], "optB88-vdW": [0.41, 9.3, 9.8, 10.2], "RPBE": [-0.26, 0.55, 7.8, 8.5, 9.1], "bonds_at_the_saddle": "C–H 1.43 Å", "log10_prefactor": 13.4}, {"step": "cyclo[C(CHCH2)CHCHCHCH]* → cyclo[C(CHCH)CHCHCHCH]* + H*", "times": "2", "rev-vdW-DF2": [-0.23, 0.35, 11.1, 11.5, 11.8], "r²SCAN+rVV10": [-0.23, 0.35, 11.0, 11.4, 11.7], "optB88-vdW": [-0.13, 0.47, 9.7, 10.4, 10.8], "RPBE": [9.9, 10.5, 10.9], "bonds_at_the_saddle": "C–H 1.68 Å", "log10_prefactor": 14.5}, {"step": "cyclo[C(CHCH)CHCHCHCH]* → cyclo[C(CCH)CHCHCHCH]* + H*", "times": "2", "rev-vdW-DF2": [-0.34, 0.7, 6.9, 8.0, 8.8], "r²SCAN+rVV10": [-0.56, 0.59, 8.1, 9.0, 9.6], "optB88-vdW": [-0.25, 0.78, 6.0, 7.2, 8.1], "RPBE": [-0.24, 0.8, 5.8, 7.1, 8.0], "bonds_at_the_saddle": "C–H 1.54 Å", "log10_prefactor": 14.1}, {"step": "cyclo[C(CCH)CHCHCHCH]* → cyclo[C(CCH)CCHCHCH]* + H*", "times": "2", "rev-vdW-DF2": [0.04, 0.67, 7.5, 8.6, 9.4], "r²SCAN+rVV10": [0.1, 0.78, 6.4, 7.7, 8.6], "optB88-vdW": [-0.01, 0.63, 8.0, 9.0, 9.7], "RPBE": [-0.07, 0.57, 8.6, 9.5, 10.1], "bonds_at_the_saddle": "C–H 1.68 Å", "log10_prefactor": 14.5}, {"step": "cyclo[C(CCH)CCHCHCH]* → cyclo[C(CC)CCHCHCH]* + H*", "times": "2", "rev-vdW-DF2": [0.17, 1.06, 3.4, 5.2, 6.5], "r²SCAN+rVV10": [0.13, 1.08, 3.2, 5.0, 6.3], "optB88-vdW": [0.18, 1.08, 3.2, 5.0, 6.3], "RPBE": [0.23, 1.13, 2.7, 4.6, 6.0], "bonds_at_the_saddle": "C–H 1.56 Å", "log10_prefactor": 14.5}, {"step": "cyclo[C(CC)CCHCHCH]* → CCHCHCHCCC*", "times": "2", "rev-vdW-DF2": [0.21, 0.87, 4.8, 6.4, 7.5], "r²SCAN+rVV10": [0.2, 0.93, 4.2, 5.9, 7.0], "optB88-vdW": [0.2, 0.84, 5.0, 6.6, 7.6], "RPBE": [0.2, 0.81, 5.4, 6.8, 7.9], "bonds_at_the_saddle": "C–C 2.18 Å", "log10_prefactor": 14.0}, {"step": "CCHCHCHCCC* → CCHCHCHC* + C2*", "times": "2", "rev-vdW-DF2": [-0.69, 0.33, 9.8, 10.3, 10.7], "r²SCAN+rVV10": [-0.68, 0.27, 10.3, 10.8, 11.1], "optB88-vdW": [-0.75, 0.34, 9.6, 10.2, 10.6], "RPBE": [-0.79, 0.36, 9.4, 10.0, 10.5], "bonds_at_the_saddle": "C–C 1.86 Å", "log10_prefactor": 13.2}, {"step": "C2* + H* → CHC*", "rev-vdW-DF2": [-0.28, 1.02, 2.3, 4.2, 5.5], "r²SCAN+rVV10": [-0.32, 1.02, 2.3, 4.2, 5.5], "optB88-vdW": [-0.27, 1.06, 1.8, 3.8, 5.2], "RPBE": [-0.35, 0.99, 2.5, 4.4, 5.7], "bonds_at_the_saddle": "C–H 1.62 Å", "log10_prefactor": 13.1}, {"step": "CHC* + C2* → CCHCC*", "rev-vdW-DF2": [-0.45, 0.74, 4.9, 6.3, 7.3], "r²SCAN+rVV10": [-0.42, 0.66, 5.7, 6.9, 7.8], "optB88-vdW": [-0.37, 0.85, 3.7, 5.3, 6.4], "RPBE": [-0.64, 0.68, 5.6, 6.8, 7.7], "bonds_at_the_saddle": "C–C 2.13 Å", "log10_prefactor": 12.8}, {"step": "2 H* → H2*, with no saddle by assumption", "times": "11/2", "values": "as above"}, {"step": "H2* → H2(g)", "times": "11/2", "values": "as above"}, {"step": "Co* → Co(s)", "values": "as above"}]}, "by_thermodynamics": {"about": "Each reactant's most favourable overall reaction by itself or with the film, whatever its rate, among the calculated solids and this network's gases, by rev-vdW-DF2's free energy at 300 °C.", "Co(EtCp)2": {"reaction": "Co(EtCp)2(g) → Co(s) + 19/2 C(s) + 9/2 CH4(g)", "electronic energy, and free energy at 200, 300 and 400 °C with each gas at 1 bar, in eV": {"rev-vdW-DF2": [-5.18, -7.31, -7.7, -8.08], "r²SCAN+rVV10": [-5.29, -7.42, -7.81, -8.19], "optB88-vdW": [-5.34, -7.47, -7.86, -8.23], "RPBE": [-4.39, -6.52, -6.92, -7.29]}, "agreement": "The functionals agree on the sign at 300 °C, where they differ by up to 0.94 eV, or 12% of its mean size."}, "Al(C2H5)3": {"reaction": "Al(C2H5)3(g) → 1/4 Al4C3(s) + 3/2 C(s) + 15/4 CH4(g)", "electronic energy, and free energy at 200, 300 and 400 °C with each gas at 1 bar, in eV": {"rev-vdW-DF2": [-2.5, -4.0, -4.27, -4.53], "r²SCAN+rVV10": [-2.67, -4.17, -4.44, -4.7], "optB88-vdW": [-2.47, -3.97, -4.24, -4.5], "RPBE": [-2.22, -3.72, -3.99, -4.25]}, "agreement": "The functionals agree on the sign at 300 °C, where they differ by up to 0.45 eV, or 11% of its mean size."}}, "decomposition_in_the_gas": {"method": "Single points in Gaussian bases in our DFT code, on PBE0-D3(BJ) structures, for the single steps that a search with the learned potential OrbMol-v2 found likeliest. Saddles have transition-state theory's rates, and bonds that break without one a ceiling, from rejoining at every collision. The rates are for 10 Pa of the vapour in 100 Pa of N2, and are forward ones alone, so less is lost where the products rejoin. Surfaces, chains and routes of several steps aren't counted, and can be far faster. Against 5 measured rates of silanes' and aluminium alkyls' eliminations at high pressure, the rates were off by a mean factor of 18.1 in ωB97M-V, 19.8 in PBE0-D3(BJ) and 86.0 in r²SCAN-D4. As free-energy barriers, in ωB97M-V, 8 differences between them of over 0.2 eV (0.68 on average) were 29% off, and 100% had the right sign. So ωB97M-V missed our pass mark (tenfold, with differences under 50% off and 85% right in sign). No transition metal's rate was checked, nor the slowing at low pressure. These rates aren't in the simulation.", "Co(EtCp)2": {"fastest_at_400_°C": "Co(EtCp)2 → Co(cyclo[C(CH2)CHCHCHCH])(EtCp) + CH3", "doubts": ["Some of these results are doubtful; see the notes after them."], "log10 of a ceiling on the calculated channels' forward rate per second at 200, 300 and 400 °C": {"ωB97M-V": [-14.2, -8.6, -4.6], "PBE0-D3(BJ)": [-12.2, -7.0, -3.3], "r²SCAN-D4": [-6.2, -2.0, 0.9], "ωB97M(2)": [-1.8, 1.6, 4.0]}, "notes_on_the_results": {"doubts": ["The energy of Co(EtCp)2 → Co(cyclo[C(CH2)CHCHCHCH])(EtCp) + CH3 by ωB97M(2) lies 40 kJ/mol outside the other functionals' 238 to 310 (all electronic). Either side may be wrong."]}}, "Al(C2H5)3": {"fastest_at_400_°C": "Al(C2H5)3 → AlH(C2H5)2 + C2H4", "log10 of the calculated channels' forward rate per second at 200, 300 and 400 °C": {"ωB97M-V": [-1.5, 1.0, 2.8], "PBE0-D3(BJ)": [-0.8, 1.6, 3.3], "r²SCAN-D4": [0.5, 2.6, 4.2], "ωB97M(2)": [-2.0, 0.6, 2.4], "CCSD(T)": [-1.8, 0.8, 2.6]}}}}, "simulated_growth": {"about": "Simulated every 25 °C. Growth is the metal's atoms a nm² in the last cycle, and counts from 0.15. It's unlimited, as in chemical vapour deposition, if it's over 30 or if a dose of the precursor by itself still deposits over a quarter as much after 200 to 1,900 s of it, on the shared steps, which lack any traps or routes that this cycle's add. That deposit may then still be changing, by tenfold or more. What one reactant deposits otherwise is named at about that share, and etching is a net loss of the metal. Such rates assume an endless supply of gas. Self-limited growth needn't be saturated, since the cycle may clear the residues that stop a reactant by itself. A window is where growth is self-limited, the metal's share of the deposit is within 9 at.% of the film's, the precursor doesn't go on depositing with its residues, and no foreign solid is named. One is named only if it's favoured at the end of every dose (in unlimited growth, of the precursor's), among the elements and the incomplete set of compounds, nearly all binary, that were calculated. The face also has to hold over one atom a nm² of each of its foreign elements, even if only in whole ligands, so a solid may be favoured within a window too. Of several, the one that gains most for each of its atoms is named, though another may be more stable. All four functionals put every checked deposition from a halide, a carbonyl or RuO4 too far uphill, by about half of its enthalpy's mean size, so a lack of growth, or etching, may be false even where they agree.", "doubt": "The precursor's carbon has no sink in the model's main runs, so any that stays shuts the face, and limits the growth by assumption. A lack of deposition by the precursor alone, or a window's upper end, is therefore no sign that it's stable. In the other limit, if its carbon can also become graphite with no barrier, which may be too easy, the precursor alone first goes on depositing at 550 °C in rev-vdW-DF2. Only bare C atoms and chains become graphite, so any other fragments can jam the face, and delay that by over 100 K.", "rev-vdW-DF2": {"outcomes": {"50 to 150 °C": "no growth of CoAl, with solid C favoured", "175 to 400 °C": "no growth of CoAl", "425 to 650 °C": "no growth of CoAl, with solid C favoured"}, "°C": [100, 150, 200, 250, 300, 350, 400], "Co in a cycle": [0, 0, 0, 0, 0, 0, 0], "Al in a cycle": [0, 0, 0, 0, 0, 0, 0], "Co from the precursor alone, with no sink for its carbon": [0, 0, 0, 0, 0, 0, 0], "Co from the precursor alone, if its residues can form solids, and its carbon graphite, with no barrier": [0, 0, 0, 0, 0, 0, 0], "C left in broken ligands by its first dose": [18, 23, 23, 23, 23, 23, 22], "at_400_°C_where_the_cycles_give_no_growth": {"left_on_each_nm2": {"CCHCHCC*": 2.8, "CCHCHCHC*": 0.48, "Co*": 0.28}}}, "r²SCAN+rVV10": {"outcomes": {"50 to 175 °C": "no growth of CoAl, with solid C favoured", "200 to 450 °C": "no growth of CoAl", "475 °C": "no growth of CoAl, with solid C favoured", "500 °C": "no growth of CoAl, with solid C favoured; the co-reactant by itself, from the clean face, goes on depositing its own metal", "525 °C": "the cycles deposit an excess of the co-reactant's metal, with solid C favoured; the co-reactant by itself, from the clean face, goes on depositing its own metal", "550 °C": "no growth of CoAl, with solid C favoured; the co-reactant by itself, from the clean face, goes on depositing its own metal", "575 to 650 °C": "the cycles deposit an excess of the co-reactant's metal, with solid C favoured; the co-reactant by itself, from the clean face, goes on depositing its own metal"}, "°C": [100, 150, 200, 250, 300, 350, 400], "Co in a cycle": [0, 0, 0, 0, 0, 0, 0], "Al in a cycle": [0, 0, 0, 0, 0, 0, 0], "Co from the precursor alone, with no sink for its carbon": [0, 0, 0, 0, 0, 0, 0], "Co from the precursor alone, if its residues can form solids, and its carbon graphite, with no barrier": [0, 0.011, 0, 0, 0, 0, 0], "still_changing_in_the_last_cycle": "525 °C", "C left in broken ligands by its first dose": [17, 19, 22, 23, 23, 23, 22]}, "optB88-vdW": {"outcomes": {"50 to 150 °C": "no growth of CoAl, with solid C favoured", "175 to 225 °C": "no growth of CoAl", "250 °C": "no growth of CoAl, with solid C favoured", "275 to 375 °C": "no growth of CoAl", "400 to 650 °C": "no growth of CoAl, with solid C favoured"}, "°C": [100, 150, 200, 250, 300, 350, 400], "Co in a cycle": [0, 0, 0, 0, 0, 0, 0], "Al in a cycle": [0, 0.0073, 0, 0, 0, 0, 0], "Co from the precursor alone, with no sink for its carbon": [0, 0, 0, 0, 0, 0, 0], "Co from the precursor alone, if its residues can form solids, and its carbon graphite, with no barrier": [0, 0, 0, 0, 0, 0, 0], "C left in broken ligands by its first dose": [18, 23, 23, 23, 23, 23, 22], "at_400_°C_where_the_cycles_give_no_growth": {"left_on_each_nm2": {"CCHCHCC*": 3.1, "CCHCC*": 1.5, "Co*": 0.33}, "most_limiting_step": "Al(C2H5)* + H* → Al* + C2H6*, in the dose and purge of Al(C2H5)3. Its barrier on the bare face is 1.92 eV. Made ten times faster both ways, it raises the growth a few cycles later from 6.1e-07 to 6e-06, the most of 10 tried that pile up no residue. Over the last 20 of 200 more cycles the mean growth is 3e-06 with that haste, and 2.2e-07 without."}}, "RPBE": {"outcomes": {"50 to 650 °C": "no growth of CoAl, with solid C favoured"}, "°C": [100, 150, 200, 250, 300, 350, 400], "Co in a cycle": [0, 0, 0, 0, 0, 0, 0], "Al in a cycle": [0, 0, 0, 0, 0, 0, 0], "Co from the precursor alone, with no sink for its carbon": [0, 0, 0, 0, 0, 0, 0], "Co from the precursor alone, if its residues can form solids, and its carbon graphite, with no barrier": [0, 0, 0, 0, 0, 0, 0], "C left in broken ligands by its first dose": [0, 0, 0, 0, 0, 0, 0], "at_400_°C_where_the_cycles_give_no_growth": {"left_on_each_nm2": {"CCHCC*": 4.0, "Al*": 3.0, "Al(C2H5)*": 0.8, "CCHCHCC*": 0.78}, "most_limiting_step": "Al(C2H5)* → Al* + C2H5*, in the dose and purge of Al(C2H5)3. Its barrier on the bare face is 1.71 eV. Made ten times faster both ways, it raises the growth a few cycles later from 1.6e-08 to 1.2e-07, the most of 2 tried that pile up no residue. Over the last 20 of 200 more cycles the mean growth is 3.9e-08 with that haste, and 8.9e-09 without."}}, "rev-vdW-DF2, if every adsorbate crowds every other": {"50 to 650 °C": "no growth of CoAl, with solid C favoured"}}, "one_simulated_cycle": {"about": "Cycle 100 of rev-vdW-DF2's simulation at 400 °C, on each nm². Only the largest amounts are given.", "doses": [{"dose": "Co(EtCp)2", "gases_given_off_less_taken_up": {}, "left_after_its_purge": {"CCHCHCC*": 2.8, "CCHCC*": 1.6, "CCHCHCHC*": 0.48, "Co*": 0.28}, "change_in_solids": {}}, {"dose": "Al(C2H5)3", "gases_given_off_less_taken_up": {}, "left_after_its_purge": {"CCHCHCC*": 2.8, "CCHCC*": 1.6, "CCHCHCHC*": 0.48, "Co*": 0.28}, "change_in_solids": {}}]}, "simulated_window_up_to_400_°C": {"rev-vdW-DF2": "none", "r²SCAN+rVV10": "none", "optB88-vdW": "none", "RPBE": "none", "agreement": "No functional has one.", "rev-vdW-DF2, if every adsorbate crowds every other": "none"}}